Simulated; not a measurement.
{"formula": "PrCuSb2", "space_group": "P4/nmm", "property": "Mössbauer parameters", "of": {"nucleus": "121Sb"}, "method": {"name": "r²SCAN", "program": "our DFT code", "known_error": "In our tests its isomer shifts missed 16 measured ones by 0.5 mm/s on average, and its quadrupole couplings missed 83 measured ones of various elements, three of them Sb's, by 10% in the median."}, "notes": ["The parameters are for atoms at rest. Velocities are for the γ ray of 37.13 keV. The coupling is eQVzz, for the ground level's tabulated quadrupole moment Q of −543 mb (Stone, IAEA, INDC(NDS)-0833, 2021). A site's number counts its element's sites in the structure's order.", "The isomer shift is against InSb, from the density at the nucleus by a straight line that is fitted to the measured shifts of 16 sites. In our tests that line put InSb itself at +0.47 mm/s, and not at zero. How well it ranks similar crystals hasn't been tested. Any hyperfine field from the 4f moments of Pr is left out.", "Spin–orbit coupling is left out, which can move the gradients at and beside Sb. In our tests it moved some heavy elements' by next to nothing, and Bi's in Bi₂Se₃ by over half.", "The remaining notes are on the crystal's structure and ground state.", "Pr is calculated as trivalent, with its 4f electrons held in the core, so their moment and levels are left out. Its PAW file is pslibrary's, regenerated with an added f projector that was set by agreement with VASP.", "The ground state's values with spin–orbit coupling are our DFT code's without it, plus the changes that VASP finds in r²SCAN, since our DFT code can't add it with our PAW files that hold 4f electrons in the core."], "caution": "Some of these results are doubtful; see the notes after them.", "structure": {"origin_choice": 2, "cell": {"a": 4.337, "c": 10.41}, "sites": [["Pr", "2c", 0.25, 0.25, 0.2525], ["Cu", "2a", 0.75, 0.25, 0], ["Sb", "2b", 0.75, 0.25, 0.5], ["Sb", "2c", 0.25, 0.25, 0.8532]], "relaxed_in": "r²SCAN", "starting_structure": "a calculated one from the Materials Project"}, "values": {"sites": {"Sb1": {"isomer_shift_mm_per_s": -1.15, "quadrupole_coupling_mm_per_s": 16.63, "Vzz_1e21_V_per_m2": -37.9, "asymmetry": 0, "Vzz_axis": "along c"}, "Sb2": {"isomer_shift_mm_per_s": 1.48, "quadrupole_coupling_mm_per_s": -1.11, "Vzz_1e21_V_per_m2": 2.54, "asymmetry": 0, "Vzz_axis": "along c"}}, "mean_isomer_shift_mm_per_s": 0.16}, "ground_state": {"method": "r²SCAN", "program": "our DFT code", "energy_above_hull_meV_per_atom": 0, "magnetic_order_without_4f_moments": "none"}, "notes_on_the_results": {"notes": ["At Sb2, a coarser mesh of k-points changes the quadrupole coupling by 0.21 mm/s.", "By Löwdin's projections, Sb1's valence shell holds 1.67 s and 3.40 p electrons, of which the p orbital along the axis of Vzz holds 1.39 electrons, and the two across it 1.01 each on average; Sb2's valence shell holds 1.58 s and 3.98 p electrons, of which the p orbital along the axis of Vzz holds 1.34 electrons, and the two across it 1.32 each on average. These counts move charge from anions to cations, so they compare only between sites with like neighbours, and to about 0.03 electron. In our tests such counts followed large changes of a gradient, but not always those of about 10%. In a few test crystals an s electron was worth about −19 mm/s of shift, and a p electron +1."]}, "run_times": {"this_property": ["Our DFT code, r²SCAN single point with electric field gradients (8 atoms, 2,000 k-points): 15 s on 16 vCPUs (AMD EPYC).", "Our DFT code, r²SCAN single point with electric field gradients (8 atoms, 968 k-points): 22 s on 4 vCPUs (AMD EPYC).", "Our DFT code, r²SCAN single point (8 atoms, 432 k-points): 19 s on 4 vCPUs (AMD EPYC).", "Together these used 6.7 vCPU-minutes."]}}